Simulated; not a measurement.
{"formula": "Na6CrCl8", "space_group": "I4/mmm", "property": "band gap", "method": {"name": "HSE06, without phonons or spin–orbit coupling", "program": "dft", "known_error": "In our tests on 44 magnetic insulators of 3d metals, HSE06 missed the measured gap, mostly an edge of absorption, by 0.7 eV on average, and was usually too wide."}, "notes": ["The least direct gap is taken within one spin.", "Excitations within a partly filled d shell can absorb light far below this gap.", "Coordinates of k are in the reciprocal axes of the conventional cell.", "The remaining notes are on the crystal's structure and ground state.", "r²SCAN+U can choose the wrong magnetic order, or give one to a crystal that really has none.", "With a U, an order of the d orbitals can distort a crystal far more than it really does."], "caution": "The crystal's structure or ground state is in some doubt; see the notes after the results.", "structure": {"cell": {"a": 7.851, "c": 11.262}, "sites": [["Na", "4c", 0, 0.5, 0], ["Na", "8f", 0.25, 0.25, 0.25], ["Cr", "2a", 0, 0, 0], ["Cl", "4d", 0, 0.5, 0.25], ["Cl", "4e", 0, 0, 0.2486], ["Cl", "8h", 0.2201, 0.2201, 0]], "relaxed_in": "r²SCAN+U (U = 1 eV on Cr)", "starting_structure": "a calculated one, made by putting other elements into a structure from the Materials Project or the Crystallography Open Database and relaxing it with the learned potential PET-OMat"}, "values": {"band_gap_eV": 3.15, "gap_type": "indirect", "valence_top_at": "Γ", "conduction_bottom_at": "zone-boundary point k = (0.5, 0.5, 0.5)", "least_direct_gap_eV": 3.23, "least_direct_gap_at": "zone-boundary point k = (0.5, 0.5, 0.5)", "sizes_of_the_largest_moments_within_atomic_spheres_μB": {"Cr": 3.5}}, "ground_state": {"method": "r²SCAN+U", "program": "dft", "energy_above_hull_meV_per_atom": 2, "band_gap_eV": 1.46, "magnetic_order": "ferromagnetic", "kind_of_order_is_decided_in_this_method": false}, "notes_on_the_results": {"notes": ["Both edges belong to the majority spin.", "The remaining notes are on the crystal's structure and ground state.", "The crystal's relaxation began in space group Fm-3m with 15 atoms in the primitive cell, and didn't keep that symmetry.", "The magnetic order is undecided, since the lowest states are too close to rank with confidence. The spins lie 7.9 Å or more apart and hardly couple, so they would be paramagnetic at all but the lowest temperatures.", "The gap depends on the order: in r²SCAN+U and on the same k-points, another state, with opposed spins and no net moment, has a gap that is 0.13 eV wider."]}, "run_times": {"this_property": ["HSE06 single point with band energies (15 atoms, 3×3×3 k-mesh, bands at 4 k-points, spin-polarised): 41 s on 16 vCPUs (Intel Xeon)."]}}